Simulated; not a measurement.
{"formula": "V2Ir3Pt", "space_group": "Cmmm", "property": "magnetic ordering temperature, exchange couplings and magnons", "method": {"name": "r²SCAN linear response, with a classical Monte Carlo", "program": "The DFT code and UppASD 6.0.2"}, "notes": ["The spins are turned slightly, with all the electrons free to relax, and the energy is mapped on E = −Σ J e·e over pairs of unit vectors, so a positive J favours parallel spins.", "The Curie–Weiss temperature is much rougher than an ordering temperature, and can have the wrong sign where couplings compete.", "A coupling's neighbours are the number of such pairs that an atom of its first site has, on average.", "The values leave out spin–orbit coupling.", "The remaining notes are on the crystal's structure and ground state.", "r²SCAN can give a metal moments that are too large, or that the real one lacks, and can choose the wrong order."], "caution": "Some of these results are doubtful; see the notes after them.", "structure": {"cell": {"a": 3.865, "b": 11.608, "c": 3.741}, "sites": [["V", "4i", 0, 0.3344, 0], ["Ir", "2c", 0.5, 0, 0.5], ["Ir", "4j", 0, 0.1688, 0.5], ["Pt", "2a", 0, 0, 0]], "relaxed_in": "r²SCAN", "starting_structure": "a calculated one from the Alexandria database"}, "values": {"curie_temperature_K": 207, "mean_field_temperature_K": 314, "curie_weiss_temperature_K": 314, "model_keeps_the_order": true, "magnon_bandwidth_meV": 434, "mean_spins_with_what_they_induce_μB": {"V": 0.72}, "chief_couplings": [{"pair": "V–V", "distance_Å": 2.75, "neighbours": 2, "J_meV": 27.1}, {"pair": "V–V", "distance_Å": 3.74, "neighbours": 2, "J_meV": -1.9}, {"pair": "V–V", "distance_Å": 3.84, "neighbours": 1, "J_meV": 1.9}, {"pair": "V–V", "distance_Å": 3.87, "neighbours": 2, "J_meV": 2.8}, {"pair": "V–V", "distance_Å": 4.64, "neighbours": 4, "J_meV": -1.5}, {"pair": "V–V", "distance_Å": 5.37, "neighbours": 6, "J_meV": 3.0}, {"pair": "V–V", "distance_Å": 5.45, "neighbours": 2, "J_meV": 4.5}]}, "ground_state": {"method": "r²SCAN", "program": "dft", "energy_above_hull_meV_per_atom": 75, "magnetic_order": "ferromagnetic"}, "notes_on_the_results": {"notes": ["In this calculation it is a metal.", "All of one atom's couplings add up to: V +81.2 meV. The model fades them out between 12 and 24 Å, and each sum is of the faded ones, though the chief couplings are given whole.", "In the model this order is stable against every small turn, so no spiral, canting or other order lies lower.", "Moments this small change their size as they turn, which the model leaves out, so the temperatures may be wrong by a factor of two or more.", "The magnons are from linear spin-wave theory without anisotropy, and the stiffness D of ħω = Dq² is 734 meV Å², the geometric mean of three principal values that run from 490 to 1000. That is an exchange stiffness A of 5.0 pJ/m. But the long waves depend too much on distant couplings for that to be given as a value. The higher magnons would be broadened by the electrons' spin flips. The model holds these small moments at a fixed size, so its magnons may be far off.", "The response is on a k-mesh of 972 points, with a smearing of 0.1 eV.", "A metal's distant couplings converge slowly. In our test on 142 metals of up to 16 atoms, by the force theorem, a k-mesh 1.5 times as fine, with the couplings faded out by 36 Å, changed the mean-field temperature by a median 1%. It changed those stiffnesses and magnon speeds that we would give as values by a median 3%, and one in ten by over 14%, and it reversed the order's stability against small turns in 9 of the metals."]}, "run_times": {"this_property": ["r²SCAN single point (6 atoms, 200 k-points, spin-polarised, light settings): 12 s on 4 vCPUs (Intel Xeon).", "r²SCAN single point with exchange couplings (6 atoms, 972 k-points, spin-polarised): 5.7 min on 8 vCPUs (Intel Xeon).", "UppASD, classical Heisenberg Monte Carlo temperature scan with the model's ground state and spin waves (2 spins and 1,390 couplings per cell, supercells of some thousands of spins): 4.3 min on 4 vCPUs (AMD EPYC).", "Together these used 64 vCPU-minutes."]}}